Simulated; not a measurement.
{"formula": "Ag2CdSnSe2S2", "space_group": "Fmm2", "property": "self-trapping of a carrier as a small polaron", "of": {"carrier": "hole"}, "method": {"name": "r²SCAN+rVV10 supercell at one k-point, searched from several distortions in PBEsol, with the carrier's self-interaction avoided by taking its energy from an orbital of the distorted, neutral cell and its forces from a run with a twentieth of it", "program": "VASP 6.6.1, with our DFT code for the permittivities", "known_error": "In 34 cases in oxides and halides, of which only three were free holes, it agreed with measurement on whether a carrier traps itself."}, "notes": ["A starting distortion around a single atom was calculated for Se, Ag and S, and for no other element.", "Only a few of the crystal's bonds and sites were distorted, so a trap elsewhere isn't ruled out.", "The values leave out spin–orbit coupling.", "The remaining notes are on the crystal's structure and ground state.", "r²SCAN+rVV10 puts Cu's and Ag's filled d levels too high, so such a compound's gap is typically 0.6 to 1.1 eV too narrow, and can close."], "values": {"trapping_energy_eV": 0.0}, "structure": {"cell": {"a": 8.147, "b": 8.372, "c": 12.096}, "sites": [["Ag", "8b", 0.25, 0.25, 0], ["Cd", "4a", 0, 0, 0.2307], ["Sn", "4a", 0, 0, 0.7364], ["Se", "8c", 0, 0.2445, 0.8604], ["S", "8d", 0.2376, 0, 0.6143]], "relaxed_in": "r²SCAN+rVV10", "starting_structure": "a calculated one from the Open Quantum Materials Database"}, "ground_state": {"method": "r²SCAN+rVV10", "program": "our DFT code", "energy_above_hull_meV_per_atom": 24, "magnetic_order": "none"}, "notes_on_the_results": {"notes": ["The supercell has 48 atoms, and its images lie 11.1 Å apart. In that cell, at one mean-value k-point, away from Γ, VASP relaxed five starting distortions with PBEsol, in which none bound the hole, and then the likeliest of them with r²SCAN+rVV10. In r²SCAN+rVV10, at that k-point, the undistorted cell's highest filled orbital is 61% on Se and 37% on Ag, counting only what lies within spheres about the atoms.", "No self-trapped hole was found. From the likeliest starting structure it spread too far to count as localised in both functionals, even when the forces that it exerts on the atoms were artificially increased. So the trapping energy is given as 0. A large polaron, wider than the cell, isn't ruled out."]}, "run_times": {"this_property": ["Our DFT code, r²SCAN single point, 2 runs (8 atoms): 11 s (45 k-points) and 28 s (180 k-points) on 4 vCPUs (AMD EPYC).", "Our DFT code, r²SCAN single point with band energies, 3 runs (8 atoms, 128 k-points): from 12 s (bands at 4 k-points) to 45 s (bands at 110 k-points) on 4 vCPUs (AMD EPYC), summing to 77 s.", "Our DFT code, r²SCAN DFPT permittivity and Born charges with their ground state (8 atoms, 45 k-points): 8.3 min on 4 vCPUs (AMD EPYC).", "Our DFT code, r²SCAN DFPT Γ-point phonons with their ground state (8 atoms, 45 k-points): 12 min on 16 vCPUs (AMD EPYC)."]}}